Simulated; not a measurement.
{"property": "how strain changes a hop's barrier", "host": "wurtzite BeO", "formula": "BeO", "defect": "an interstitial In", "symbol": "In_i", "method": "Plane-wave PAW DFT, in a supercell of 224 sites with one k-point away from Γ, Gaussian smearing of 0.01 eV and no symmetry, at 0 K and without vibrations, dispersion or spin–orbit coupling. The starts are the lowest form and the highest saddle of the lowest path for long-range travel that a search with elastic bands had found in r²SCAN, without strain and with an older build. r²SCAN relaxed the atoms to 0.005 eV/Å without strain, and to 0.01 at each strain of the series. The saddle, to twice those forces, came from a minimum-mode search that tested its curvature and order once but not its ends, and was mostly followed by relaxations across that mode and our own Newton steps along it. HSE06 and PBEsol each moved the atoms again, without strain. Each method has its own lattice and elastic constants, and its cutoff's middle is 570 eV in r²SCAN, 510 eV in HSE06 and 510 eV in PBEsol. Each relaxed cell was searched for lower electronic states. A strained one starts from the unstrained structure and magnetic order, so another form may come lower under strain. Dipoles come from the stress less the perfect supercell's, averaged over the defect's own symmetry. Charged formation energies have Kumagai and Oba's correction, with r²SCAN's static permittivity and its slope in the strain. Their dipoles take the band edge's own slope, in place of the program's estimated offset. A barrier is a plain difference of energies.", "known_error": "This kind missed its check against measurements. The main methods missed five measured migration volumes, all small, by 93% of their mean size on average. Only one was in a host with a gap, germanium, where r²SCAN has the right sign but over twice the size. No saddle's anisotropy was checked. A migration volume can depend on the supercell's size, mostly in oxides and Ge. In r²SCAN a larger supercell changed 13 of 77 migration volumes by over 10% and 0.5 Å³, with a median of 19% among those. Ten of them were among the 32 in oxides, and two among the five in Ge.", "definitions": "Strain and stress are positive in tension. The conventional cell's a lies along x and its b in the plane of x and y, and tensors are listed as xx, yy, zz, yz, xz and xy. The elastic dipole is minus the formation energy's slope in the strain, with the atoms' chemical potentials fixed. The relaxation volume is that energy's slope in the pressure, where 1 Å³ is 6.24 meV/GPa. It's the crystal's change of volume at a fixed number of sites. An atom's listed neighbours are only its nearest, and may leave out bonds that are over about a tenth longer. A charged defect's values depend on where its electrons go, and have the Fermi level tied to the valence band's top unless they name the conduction band. Where a strain splits either edge, dipoles and slopes take its mean. The barrier is the saddle's energy over the lowest form's, which needn't lie beside it, and leaves out the defect's formation. The migration dipole is the saddle's less the mean over the lowest form's orientations, and a positive migration volume means that pressure raises the barrier. Under biaxial strain the crystal is a film on the named plane with a free face, and under uniaxial stress a bar along the named direction with free sides, both by linear elasticity. Slopes are for the printed orientation under each equivalent plane or direction. The series takes at each sign the one that lowers the energy most, as if the defect could turn, and does so for the form and the saddle separately, so it gives the easiest copy of this hop, which needn't be enough for long-range travel. The barrier's slopes hold only while a strain splits the lowest form's orientations by less than kT.", "notes": ["In its lowest form the added In has taken a site of Be, and the lattice nearby has made room for the Be that it ousted.", "Another form lay within 0.15 eV of the lowest, and could fall below it under strain.", "This charge needn't be the stable one at a given Fermi level.", "At a biaxial strain of +2% in r²SCAN, the saddle may have changed its form, as an atom moved 0.32 Å."], "host_crystal": {"space_group": "P6_3mc", "a_b_c_Å": {"r²SCAN": [2.691, 2.691, 4.371], "HSE06": [2.684, 2.684, 4.357], "PBEsol": [2.692, 2.692, 4.371]}, "volume_per_atom_Å3": {"r²SCAN": 6.85, "HSE06": 6.8, "PBEsol": 6.86}, "bulk_modulus_GPa": {"r²SCAN": 225, "HSE06": 228, "PBEsol": 217}, "elastic_constants_in_r²SCAN_GPa": {"C11": 462, "C12": 125, "C13": 87, "C33": 501, "C44": 149, "C66": 168}, "band_gap_eV": {"r²SCAN": 8.56, "HSE06": 9.65, "PBEsol": 7.52}, "gap_under_pressure_meV_per_GPa": {"r²SCAN": 49.3, "HSE06": 50.0, "PBEsol": 48.1}}, "lowest_form": {"charge": 1, "net_spin_μB": 0, "structure_in_r²SCAN": {"point_group_within_0.1_Å": "m", "in_words": "One In has 3 O at 1.98 to 2.11 Å and 1 Be at 2.13 Å, and lies 0.21 Å from a site of Be, which in the perfect crystal has 4 neighbours at a mean 1.65 Å. One Be lies between the sites, with 3 O at 1.58 to 1.61 Å, 3 Be at 2.00 to 2.05 Å and 1 In at 2.13 Å. One O has 4 Be at 1.61 to 1.67 Å, and lies 0.61 Å from a site of O, which in the perfect crystal has 4 neighbours at a mean 1.65 Å. The host's other largest moves are O by 0.55 Å, O by 0.55 Å, O by 0.40 Å and Be by 0.32 Å.", "nearest_atoms_Å": ["In -0.44 0.25 -1.34", "Be 0.80 -0.46 0.23", "O -0.37 0.21 1.11", "O 2.19 0.23 0.56", "O 0.90 -2.01 0.56", "Be -0.60 -1.41 1.31", "Be 0.92 1.22 1.30", "Be -1.81 1.04 1.17", "O -2.10 1.22 -1.83", "Be 2.38 -1.37 1.18", "O 1.28 1.33 -1.94", "O -0.50 -1.77 -1.94"]}, "Bader_charges_and_volumes_in_r²SCAN": "In +0.73 e and 15.1 Å³; Be +1.64 e and 1.5 Å³; O -1.77 e and 11.1 Å³; the perfect host's Be +1.76 e and 1.4 Å³; the perfect host's O -1.76 e and 12.3 Å³", "elastic_dipole_eV": {"r²SCAN": [30.8, 32.8, 48.6, -0.6, 1.0, 1.7], "HSE06": [30.9, 33.0, 48.3, -0.6, 1.1, 1.8], "PBEsol": [29.4, 31.1, 46.4, -0.7, 1.2, 1.5]}, "relaxation_volume_Å3": {"r²SCAN": 26.6, "HSE06": 26.3, "PBEsol": 26.2}, "relaxation_volume_with_the_Fermi_level_at_the_conduction_band_Å3": {"r²SCAN": 34.6, "HSE06": 34.3, "PBEsol": 33.9}}, "saddle": {"charge": 1, "net_spin_μB": 0, "structure_in_r²SCAN": {"point_group_within_0.1_Å": "1", "in_words": "One In lies between the sites, with 3 O at 1.97 to 2.15 Å, 1 Be at 2.19 Å and 3 Be at 2.55 to 2.59 Å. One O lies between the sites, with 3 Be at 1.53 to 1.67 Å and 1 In at 1.97 Å. One Be lies between the sites, with 3 O at 1.56 to 1.66 Å and 2 Be at 1.98 to 2.08 Å. A site of O, which in the perfect crystal has 4 neighbours at a mean 1.65 Å, is empty, with 2 Be at 1.91 to 1.92 Å and 1 Be at 2.14 Å from its middle. A site of Be, which in the perfect crystal has 4 neighbours at a mean 1.65 Å, is empty, with 3 O at 1.78 to 1.86 Å from its middle. The host's other largest moves are Be by 0.49 Å, Be by 0.46 Å, O by 0.46 Å and O by 0.43 Å.", "nearest_atoms_Å": ["Be 1.56 1.18 0.97", "In 0.04 0.07 -0.76", "O -1.30 -0.86 0.35", "Be -0.93 -2.34 0.19", "Be -2.41 0.20 0.21", "O 0.57 0.28 1.77", "O 1.89 2.48 1.81", "O 0.68 1.97 -0.19", "Be -0.96 -0.66 1.97", "O 2.06 -0.65 -0.63", "Be 0.35 1.80 2.41", "Be 1.98 2.72 -0.36", "Be -0.80 -0.56 -2.69", "O 0.71 0.19 -3.12", "Be 0.54 1.70 -2.66", "Be 1.98 -0.62 -2.34"]}, "Bader_charges_and_volumes_in_r²SCAN": "In +0.71 e and 15.4 Å³; O -1.64 e and 10.5 Å³; Be +1.75 e and 1.3 Å³", "elastic_dipole_eV": {"r²SCAN": [34.5, 33.5, 61.3, 0.3, -9.1, 1.6], "HSE06": [34.8, 33.8, 60.9, 0.0, -9.1, 1.6], "PBEsol": [32.8, 32.1, 57.5, 0.4, -8.1, 1.0]}, "relaxation_volume_Å3": {"r²SCAN": 30.7, "HSE06": 30.3, "PBEsol": 30.0}, "relaxation_volume_with_the_Fermi_level_at_the_conduction_band_Å3": {"r²SCAN": 38.6, "HSE06": 38.4, "PBEsol": 37.7}}, "hop": {"largest_moves_between_its_ends": "Be by (0.8, 3.2, 0.4) Å, In by (1.1, 0.8, 1.6) Å and Be by (1.1, 0.6, 0.7) Å", "barrier_eV": {"r²SCAN": 2.41, "HSE06": 2.39, "PBEsol": 2.28}, "migration_dipole_eV": {"r²SCAN": [2.8, 1.7, 12.7, 0.3, -9.1, 1.6], "HSE06": [2.9, 1.9, 12.6, 0.0, -9.1, 1.6], "PBEsol": [2.6, 1.9, 11.2, 0.4, -8.1, 1.0]}, "migration_volume_Å3": {"r²SCAN": 4.1, "HSE06": 4.1, "PBEsol": 3.8}, "slopes_of_the_barrier": {"meV_per_%_of_biaxial_strain": {"(0 0 1)": {"r²SCAN": -1, "HSE06": -2, "PBEsol": -3}}, "meV_per_%_of_strain_under_uniaxial_stress": {"[1 0 0]": {"r²SCAN": -7, "HSE06": -7, "PBEsol": -5}, "[1 1 0]": {"r²SCAN": -14, "HSE06": -15, "PBEsol": -10}, "[0 1 0]": {"r²SCAN": 20, "HSE06": 20, "PBEsol": 11}}}, "classical_rates_with_an_assumed_prefactor_of_1e13_per_s": {"at_400_°C": {"log10_of_hops_per_s": {"r²SCAN": -5.1, "HSE06": -4.9, "PBEsol": -4.0}, "factor_at_1_GPa_of_pressure": {"r²SCAN": 0.64, "HSE06": 0.65, "PBEsol": 0.66}, "range_of_the_methods_in_decades": 1.0}}}, "agreement_of_the_methods": "Each of the defect's volumes and slopes has 3 methods. Of the 7 that aren't close to zero, they agree on every sign, and their range is a median 2% of the largest size.", "series_in_r²SCAN": {"hydrostatic_pressure": {"volume_change_%": [-1.5, 0.0, 1.5], "pressure_GPa": [3.47, 0.0, -3.27], "lowest_form": {"mean_distance_from_In_to_its_3_nearest_O_Å": [2.062, 2.069, 2.077]}, "saddle": {"mean_distance_from_In_to_its_3_nearest_O_Å": [2.064, 2.068, 2.074]}, "barrier_eV": [2.498, 2.414, 2.327]}, "biaxial_strain_on_(0 0 1)": {"strain_%": [-2.0, -1.0, 0.0, 1.0, 2.0], "stress_GPa": [-12.19, -5.82, 0.0, 5.32, 10.16], "volume_change_per_unit_strain": 1.65, "lowest_form": {"mean_distance_from_In_to_its_3_nearest_O_Å": [2.037, 2.053, 2.069, 2.086, 2.104]}, "saddle": {"mean_distance_from_In_to_its_3_nearest_O_Å": [2.026, 2.044, 2.068, 2.116, 2.144]}, "barrier_eV": [2.349, 2.393, 2.414, 2.373, 2.263]}, "uniaxial_stress_along_[1 0 0]_unless_another_is_named": {"strain_%": [-1.0, 0.0, 1.0], "stress_GPa": [-4.33, 0.0, 4.08], "volume_change_per_unit_strain": 0.62, "lowest_form": {"direction": ["[1 0 0]", null, "[1 1 0]"], "mean_distance_from_In_to_its_3_nearest_O_Å": [2.063, 2.069, 2.075]}, "saddle": {"direction": ["[0 1 0]", null, "[1 1 0]"], "mean_distance_from_In_to_its_3_nearest_O_Å": [2.058, 2.068, 2.08]}, "barrier_eV": [2.402, 2.414, 2.419]}}, "run_times": ["r²SCAN relaxation and search for lower states of the perfect supercell, in the DFT code (224 atoms): 176 s on 8 vCPUs (AMD EPYC).", "r²SCAN relaxation and search for lower states, in the DFT code (225 atoms): 151 s on 8 vCPUs (AMD EPYC 9755).", "r²SCAN relaxations and searches for lower states under strain of the perfect supercell, in the DFT code, 5 runs (224 atoms): 192 to 613 s each on 8 vCPUs (AMD EPYC).", "r²SCAN relaxations and searches for lower states under strain, in the DFT code (225 atoms): 1,115 s on 8 vCPUs (AMD EPYC 9755).", "r²SCAN saddle search and search for lower states, in the DFT code (225 atoms): 920 s on 8 vCPUs (AMD EPYC 9755).", "r²SCAN saddle searches and searches for lower states under strain, in the DFT code (225 atoms): 3,104 s on 8 vCPUs (AMD EPYC 9755).", "HSE06 relaxation and search for lower states of the perfect supercell, in the DFT code (224 atoms): 24 s on one H200.", "HSE06 relaxation and search for lower states, in the DFT code (225 atoms): 30 s on one H100.", "HSE06 saddle search and search for lower states, in the DFT code (225 atoms): 25 s on one H100.", "PBEsol relaxation and search for lower states of the perfect supercell, in the DFT code (224 atoms): 72 s on 8 vCPUs (AMD EPYC).", "PBEsol relaxation and search for lower states, in the DFT code (225 atoms): 86 s on 8 vCPUs (AMD EPYC 9755).", "PBEsol saddle search and search for lower states, in the DFT code (225 atoms): 322 s on 8 vCPUs (AMD EPYC 9755)."]}